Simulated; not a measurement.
{"formula": "NaScSi2O6", "space_group": "C2/c", "property": "phonon spectrum", "method": {"name": "harmonic phonons by finite displacements in r²SCAN", "program": "The DFT code for the forces and phonopy 4.13 for the interpolation, with our own scripts for the force constants and sums", "known_error": "In our tests of r²SCAN on insulators without moments, the highest optical frequency at Γ, without any longitudinal shift, was typically 1.3% from the measured one (91 crystals) and the entropy at 298 K 1.2% (62), with nine in ten within about 6 and 4%, but one soft polar mode was 30% too low."}, "notes": ["The force constants are from frozen waves at 6 distinct wavevectors, on a superlattice that is at least 10 Å across.", "The LO–TO splitting is from Born charges and ε∞ found by perturbation theory with r²SCAN.", "The optical frequencies at Γ are without the shift of the longitudinal modes.", "The sums over the modes are given whether or not the crystal survives to each temperature, and leave out anharmonicity and thermal expansion.", "An instability between the calculated wavevectors could be missed, as could a weak one to a uniform strain.", "The Debye temperature is that of a Debye spectrum with the same mean frequency, and can lie far from the usual one, which rests on the sound waves.", "The dispersion's lines are in the reciprocal axes of the conventional cell, and run from Γ up to the wave that doubles the primitive cell. A point with * is interpolated, which is least sure for the lowest branches, and can make a real mode imaginary. At ζ = 0 the longitudinal modes have their shift for that direction.", "Wavevectors q are in the reciprocal axes of the conventional cell.", "The remaining notes are on the crystal's structure and ground state.", "The gap in r²SCAN is typically 20 to 30% too narrow, by our tests."], "values": {"has_imaginary_modes": false, "highest_frequency_cm-1": 1150, "optical_frequencies_at_gamma_cm-1": [100, 109, 123, 136, 149, 169, 170, 191, 194, 197, 218, 220, 222, 249, 250, 268, 276, 277, 292, 293, 311, 322, 322, 349, 356, 364, 375, 378, 384, 386, 392, 447, 470, 470, 491, 497, 517, 545, 554, 555, 565, 633, 665, 730, 747, 874, 875, 901, 944, 945, 966, 985, 1012, 1016, 1021, 1025, 1030], "highest_longitudinal_frequency_at_gamma_cm-1": 1150, "frequencies_at_zone_boundary_cm-1": {"q = (1, 0, 0)": [60, 101, 117, 120, 129, 132, 144, 166, 184, 185, 195, 198, 203, 212, 222, 231, 251, 270, 277, 290, 296, 306, 308, 315, 316, 335, 353, 357, 357, 374, 377, 389, 405, 409, 445, 450, 459, 487, 498, 515, 526, 527, 540, 591, 669, 673, 737, 741, 873, 878, 914, 944, 946, 974, 994, 1001, 1009, 1023, 1051, 1142], "q = (1/2, 1/2, 0)": [73, 87, 96, 117, 125, 126, 131, 152, 159, 175, 191, 194, 200, 214, 219, 238, 248, 259, 264, 285, 291, 299, 301, 314, 324, 332, 354, 358, 368, 370, 379, 386, 396, 400, 445, 464, 468, 482, 513, 523, 528, 552, 553, 583, 645, 673, 736, 743, 872, 876, 943, 946, 949, 954, 982, 996, 1026, 1029, 1043, 1132], "q = (1/2, 1/2, 1/2)": [74, 106, 129, 131, 139, 145, 162, 171, 181, 196, 206, 208, 222, 223, 233, 241, 257, 258, 283, 286, 291, 302, 305, 309, 312, 316, 338, 341, 356, 365, 366, 375, 420, 429, 440, 450, 475, 484, 500, 513, 552, 559, 563, 578, 668, 673, 693, 694, 882, 888, 907, 924, 971, 983, 1007, 1015, 1037, 1038, 1048, 1073], "q = (0, 0, 1/2)": [91, 91, 114, 114, 138, 138, 159, 159, 196, 196, 197, 197, 214, 214, 235, 235, 252, 252, 272, 272, 289, 289, 307, 307, 318, 318, 339, 339, 346, 346, 395, 395, 416, 416, 448, 448, 479, 479, 503, 503, 555, 555, 591, 591, 675, 675, 686, 686, 890, 890, 921, 921, 980, 980, 999, 999, 1033, 1033, 1058, 1058], "q = (1, 0, 1/2)": [112, 112, 136, 136, 153, 153, 183, 183, 189, 189, 203, 203, 214, 214, 247, 247, 254, 254, 286, 286, 298, 298, 318, 318, 330, 330, 336, 336, 350, 350, 375, 375, 429, 429, 441, 441, 477, 477, 509, 509, 553, 553, 562, 562, 653, 653, 706, 706, 887, 887, 906, 906, 975, 975, 1018, 1018, 1040, 1040, 1067, 1067]}, "dispersion_cm-1": {"(ζ, 0, 0)": {"ζ = 0": [0, 0, 0, 100, 114, 123, 136, 150, 169, 170, 191, 194, 197, 218, 221, 222, 249, 250, 270, 276, 277, 292, 311, 322, 322, 329, 349, 356, 364, 375, 384, 386, 387, 427, 449, 470, 470, 491, 497, 517, 545, 554, 565, 572, 646, 665, 730, 747, 874, 875, 943, 945, 966, 973, 985, 1016, 1021, 1025, 1030, 1101], "ζ = 1/2*": [65, 76, 101, 108, 122, 133, 134, 142, 161, 176, 188, 195, 213, 214, 225, 228, 241, 255, 266, 279, 289, 301, 306, 316, 327, 346, 352, 358, 361, 371, 381, 382, 398, 424, 442, 452, 475, 489, 499, 513, 538, 545, 548, 576, 657, 675, 733, 745, 872, 877, 939, 944, 947, 977, 982, 1011, 1011, 1022, 1046, 1123], "ζ = 1": [60, 101, 117, 120, 129, 132, 144, 166, 184, 185, 195, 198, 203, 212, 222, 231, 251, 270, 277, 290, 296, 306, 308, 315, 316, 335, 353, 357, 357, 374, 377, 389, 405, 409, 445, 450, 459, 487, 498, 515, 526, 527, 540, 591, 669, 673, 737, 741, 873, 878, 914, 944, 946, 974, 994, 1001, 1009, 1023, 1051, 1142]}, "(0, ζ, 0)": {"ζ = 0": [0, 0, 0, 100, 109, 123, 136, 149, 169, 170, 191, 195, 216, 218, 220, 222, 249, 250, 268, 276, 278, 292, 293, 311, 322, 323, 349, 356, 375, 378, 382, 384, 392, 408, 447, 470, 491, 492, 511, 517, 554, 555, 565, 585, 633, 665, 732, 747, 874, 884, 901, 944, 945, 966, 985, 1012, 1020, 1025, 1030, 1150], "ζ = 1/2*": [53, 94, 114, 121, 122, 125, 127, 156, 165, 184, 187, 195, 202, 219, 219, 227, 239, 264, 267, 271, 294, 301, 307, 309, 319, 329, 353, 359, 365, 370, 384, 388, 392, 406, 447, 469, 476, 477, 513, 516, 533, 543, 548, 591, 652, 670, 736, 742, 874, 882, 905, 943, 946, 978, 983, 1004, 1020, 1029, 1035, 1144], "ζ = 1": [60, 101, 117, 120, 129, 132, 144, 166, 184, 185, 195, 198, 203, 212, 222, 231, 251, 270, 277, 290, 296, 306, 308, 315, 316, 335, 353, 357, 357, 374, 377, 389, 405, 409, 445, 450, 459, 487, 498, 515, 526, 527, 540, 591, 669, 673, 737, 741, 873, 878, 914, 944, 946, 974, 994, 1001, 1009, 1023, 1051, 1142]}, "(0, 0, ζ)": {"ζ = 0": [0, 0, 0, 100, 111, 123, 136, 149, 169, 170, 191, 194, 197, 218, 222, 222, 250, 257, 272, 276, 277, 292, 298, 311, 322, 322, 349, 356, 364, 375, 380, 384, 386, 392, 470, 470, 491, 497, 517, 545, 554, 555, 565, 576, 633, 665, 730, 747, 874, 875, 907, 945, 966, 985, 1005, 1016, 1021, 1025, 1030, 1078], "ζ = 1/4*": [56, 66, 107, 112, 130, 146, 156, 160, 175, 190, 194, 195, 202, 213, 213, 233, 244, 256, 256, 275, 283, 292, 293, 299, 317, 329, 341, 352, 362, 369, 376, 385, 404, 416, 431, 476, 485, 502, 517, 526, 539, 559, 566, 596, 636, 666, 716, 727, 880, 891, 901, 948, 967, 986, 999, 1008, 1027, 1032, 1035, 1074], "ζ = 1/2": [91, 91, 114, 114, 138, 138, 159, 159, 196, 196, 197, 197, 214, 214, 235, 235, 252, 252, 272, 272, 289, 289, 307, 307, 318, 318, 339, 339, 346, 346, 395, 395, 416, 416, 448, 448, 479, 479, 503, 503, 555, 555, 591, 591, 675, 675, 686, 686, 890, 890, 921, 921, 980, 980, 999, 999, 1033, 1033, 1058, 1058]}}, "density_of_states": {"bin_width_cm-1": 100, "percent_of_modes": [3, 16, 18, 17, 10, 10, 4, 3, 4, 7, 8, 1]}, "mean_frequency_cm-1": 470, "mean_frequency_by_element_cm-1": {"Na": 183, "Sc": 302, "Si": 588, "O": 506}, "debye_temperature_of_the_mean_frequency_K": 902, "widest_gap_cm-1": 125, "branch_groups": [{"branches": 44, "range_cm-1": [0, 600], "kinetic_energy_percent": {"O": 59, "Si": 14, "Na": 14, "Sc": 13}}, {"branches": 4, "range_cm-1": [632, 747], "kinetic_energy_percent": {"Si": 55, "O": 43}}, {"branches": 12, "range_cm-1": [872, 1150], "kinetic_energy_percent": {"O": 71, "Si": 29}}], "zero_point_energy_meV_per_atom": 87.4, "vibrational_free_energy_meV_per_atom": {"50 K": 87, "100 K": 86, "200 K": 80, "298 K": 67, "600 K": -4, "1000 K": -150}, "vibrational_entropy_J_per_K_mol_atoms": {"50 K": 0.6, "100 K": 3.1, "200 K": 9.5, "298 K": 15.4, "600 K": 29.1, "1000 K": 40.8}, "isochoric_heat_capacity_J_per_K_mol_atoms": {"50 K": 1.7, "100 K": 6.0, "200 K": 12.7, "298 K": 16.7, "600 K": 21.9, "1000 K": 23.7}, "isochoric_specific_heat_at_298_K_J_per_g_K": 0.757, "mean_on_site_force_constant_N_per_m": {"Na": 52, "Sc": 293, "Si": 728, "O": 325}, "rms_displacement_along_one_axis_at_298_K_Å": {"Na": 0.124, "Sc": 0.066, "Si": 0.064, "O": 0.083}, "rms_displacement_along_one_axis_at_0_K_Å": {"Na": 0.068, "Sc": 0.04, "Si": 0.04, "O": 0.056}, "rms_displacement_by_axis_at_298_K_Å": {"Na": {"a": 0.16, "b": 0.106, "c": 0.12}, "Sc": {"a": 0.066, "b": 0.066, "c": 0.066}, "Si": {"a": 0.062, "b": 0.069, "c": 0.062}, "O": {"a": 0.08, "b": 0.088, "c": 0.082}}}, "structure": {"cell": {"a": 9.862, "b": 9.043, "c": 5.357, "beta": 107.41}, "sites": [["Na", "4e", 0, 0.1985, 0.25], ["Sc", "4e", 0, 0.6041, 0.25], ["Si", "8f", 0.2088, 0.0872, 0.7541], ["O", "8f", 0.1186, 0.4206, 0.1467], ["O", "8f", 0.1403, 0.2482, 0.6918], ["O", "8f", 0.1496, 0.0068, 0.9777]], "relaxed_in": "r²SCAN", "starting_structure": "a measured one from the Crystallography Open Database"}, "ground_state": {"method": "r²SCAN", "program": "dft", "energy_above_hull_meV_per_atom": 0, "magnetic_order": "none"}, "notes_on_the_results": {"notes": ["The zone's boundary is listed only where a wave doubles the cell. The softest mode there has 46% of its kinetic energy on O, 29% on Na and 15% on Si."]}, "run_times": {"this_property": ["r²SCAN single point, 33 runs (20 atoms, 64 k-points): 16 to 34 s each on 4 vCPUs (AMD EPYC), summing to 13 min.", "r²SCAN single point, 108 runs (40 atoms, 32 k-points): 12 to 21 s each on 16 vCPUs (AMD EPYC), summing to 29 min.", "r²SCAN DFPT permittivity and Born charges with their ground state (20 atoms, 45 k-points, further k-points of its own for the field's response): 12 s on 16 vCPUs (AMD EPYC).", "phonopy, phonon spectrum and thermal properties from given force constants (20 atoms): 6 s on 4 vCPUs (AMD EPYC).", "phonopy, phonon density of states from given force constants (20 atoms): 4 s on 4 vCPUs (AMD EPYC).", "phonopy, phonon dispersion from given force constants (20 atoms): 2 s on 4 vCPUs (AMD EPYC).", "Together these used 8.6 vCPU-hours."]}}